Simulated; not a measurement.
{"formula": "La4RhAl", "space_group": "F-43m", "property": "magnetic ground state among collinear orders", "method": {"name": "r²SCAN", "program": "dft", "known_error": "On metals with no moment on V to Ni or in an f shell in our tests, it told rightly whether a magnet has a net moment or is an antiferromagnet in 4 of 7, gave moments to 7 of 18 that have no magnetic order, and made weak magnets' moments several times too large. Its competing phases and elements may have used any of our builds. Put on one zero, their energies agreed within 0.13 meV per atom in nine of ten, but about one magnetic run in fifty ended in another state."}, "notes": ["The moments are spins alone, and a site's is that within a sphere whose radius is about 0.4 of its atom's shortest bond.", "A label such as La2 counts that element's sites, in the structure's order.", "The polarisation is averaged over about 0.1 eV."], "caution": "Some of these results are doubtful; see the notes after them.", "structure": {"cell": {"a": 14.119}, "sites": [["La", "16e", 0.0994, 0.0994, 0.0994], ["La", "24f", 0.3133, 0, 0], ["La", "24g", 0.5538, 0.25, 0.25], ["Rh", "16e", 0.8899, 0.8899, 0.8899], ["Al", "16e", 0.3225, 0.3225, 0.3225]], "relaxed_in": "r²SCAN", "starting_structure": "a calculated one from the Alexandria database"}, "values": {"magnetic_order": "ferromagnetic", "kind_of_order_is_decided_in_this_method": true, "net_moment_μB_per_formula_unit": 0.64, "magnetisation_T": 0.042, "site_moments_μB": {"La2": 0.22}, "spin_polarisation_at_fermi_level_percent": 33, "list_of_orders": [{"order": "parallel spins", "energy_meV_per_magnetic_atom": 0}, {"order": "spins opposed in half of the La2–La2 pairs at 6.26 Å (0.2 μB on only 5/6 of the La)", "energy_meV_per_magnetic_atom": 7.1}, {"order": "spins opposed in half of the La2–La2 pairs at 6.26 Å", "energy_meV_per_magnetic_atom": 7.3}, {"order": "spins opposed in 2/3 of the La2–La2 pairs at 6.26 Å (0.2 μB on only 1/3 of the La)", "energy_meV_per_magnetic_atom": 7.4}]}, "ground_state": {"method": "r²SCAN", "program": "dft", "energy_above_hull_meV_per_atom": 7}, "notes_on_the_results": {"notes": ["By their coarse meshes of k-points, the list's energies can be several meV off.", "DFT often gives a metal weak moments that the real one lacks, so this one's may not be real.", "This is the lowest state found from nine collinear starts. The list's distances and energies, per magnetic atom, are from rougher runs with fewer k-points, on the structure relaxed from parallel spins. With the full k-points, and relaxed only where that promised a gain, the best other state lies 5.5 meV per magnetic atom higher. The list leaves out the state without moments, which lies at +10.0. The atoms that count as magnetic here are 3/8 of the La."]}}